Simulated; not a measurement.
{"formula": "Hf3TiRu2", "space_group": "P4/mmm", "property": "orbital make-up of the electronic states", "method": {"name": "r²SCAN, with Löwdin's projections of the states", "program": "our DFT code", "known_error": "In our tests on 61 crystals, our DFT code and VASP agreed within 0.05 eV on a centre and 1 point on a share nine times in ten, but another choice of orbitals often changes a share by 10 to 60% of itself, and typically moves a centre by 0.1 eV, or by 0.3 for an early metal's d and 0.7 for a metal's p."}, "notes": ["Our DFT code projects the states on free atoms' orbitals, made orthogonal by Löwdin's method, and our own script averages over energy, so counts and shares are approximate.", "A shell's centre is the mean energy of the middle 80% of its filled states, over all its element's atoms, and its marks are the means around their 10% and 90% points. Its count includes its share of the bonds, so a formally empty shell has one too.", "Energies are from the Fermi level, and states are counted down to −12 eV, or −17 for Hf 5d and Ti 3d. A shell may have gaps between its marks, so its centre is a mean and needn't be a level. Weight in a distant band can pull a mark far out, and the centre too.", "Densities of states are of both spins, and are converged to about 5%, except beside narrow peaks and in dips. Those at the Fermi level are averaged over about 0.1 eV, so beside a steep edge they take in its tail.", "The rest of the states lies in shells that aren't named, such as most elements' outer s, or in no orbital, as between the atoms. Most metals' empty p shells aren't projected on, so their neighbours' counts and shares take in part of that weight.", "These states are calculated without spin–orbit coupling, which would split Hf 5d.", "The remaining notes are on the crystal's structure and ground state.", "r²SCAN can give a metal moments that are too large, or that the real one lacks, and can choose the wrong order."], "structure": {"cell": {"a": 3.247, "c": 10.168}, "sites": [["Hf", "1a", 0, 0, 0], ["Hf", "2g", 0, 0, 0.3164], ["Ti", "1d", 0.5, 0.5, 0.5], ["Ru", "2h", 0.5, 0.5, 0.1584]], "relaxed_in": "r²SCAN", "starting_structure": "a calculated one from the Alexandria database"}, "values": {"filled_shells": {"Hf 5d": {"electrons_per_atom": 2.9, "centre_eV": -2.38, "lower_mark_eV": -4.3, "upper_mark_eV": -0.6}, "Ti 3d": {"electrons_per_atom": 2.9, "centre_eV": -1.09, "lower_mark_eV": -2.7, "upper_mark_eV": -0.3}, "Ru 4d": {"electrons_per_atom": 7.4, "centre_eV": -2.74, "lower_mark_eV": -4.2, "upper_mark_eV": -1.4}}, "states_at_the_fermi_level_per_eV_per_atom": 0.68, "mean_states_per_eV_per_atom_in_ranges_from_the_fermi_level": {"−1.5 to 0 eV": 0.82, "−0.3 to 0 eV": 0.51, "0 to 0.3 eV": 0.56, "0 to 1.5 eV": 0.75}, "shares_at_the_fermi_level_percent": {"Hf 5d": 42, "Ti 3d": 29, "Ru 4d": 12, "the rest": 17}, "states_at_the_fermi_level_per_eV_per_atom_of_its_element": {"Hf 5d": 0.57, "Ti 3d": 1.16, "Ru 4d": 0.24}}, "ground_state": {"method": "r²SCAN", "program": "our DFT code", "energy_above_hull_meV_per_atom": 31, "magnetic_order": "antiferromagnetic"}, "notes_on_the_results": {"notes": ["Within 1.5 eV of the Fermi level the density of states, per eV and atom and averaged over about 0.1 eV, is highest (1.38) at the upper end of that range. Within 1.5 eV of the Fermi level it is lowest (0.42) at −0.25 eV."]}, "run_times": {"this_property": ["Our DFT code, r²SCAN single point with density of states (12 atoms, 8×8×8 k-mesh, 15×15×15 k-mesh for the density of states, spin-polarised): 73 s on 16 vCPUs (AMD EPYC)."]}}